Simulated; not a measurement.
{"formula": "La2CoSn2", "space_group": "C2/m", "property": "Mössbauer parameters", "of": {"nucleus": "119Sn"}, "method": {"name": "r²SCAN", "program": "dft", "known_error": "In our tests its isomer shifts missed 27 measured ones by 0.12 mm/s on average, and its splittings were typically a quarter off, and too large for tin(II)."}, "notes": ["The parameters are for atoms at rest. Velocities are for the γ ray of 23.87 keV. The splitting has the sign of eQVzz, for the excited level's tabulated quadrupole moment Q of −132 mb (Stone, IAEA, INDC(NDS)-0833, 2021). A site's number counts its element's sites in the structure's order.", "The hyperfine field rests on the calculated magnetic order, leaves out its orbital and dipolar parts, and isn't given as a value. At Sb in Pd₂MnSb it was 15% too large (Phys. Rev. C 13, OSTI 7362589).", "The isomer shift is against CaSnO₃ or SnO₂, from the density at the nucleus by a straight line that is fitted to the measured shifts of 27 sites. How well it ranks similar crystals hasn't been tested.", "Spin–orbit coupling is left out, which can move the gradients at and beside Sn. In our tests it moved some heavy elements' by next to nothing, and Bi's in Bi₂Se₃ by over half.", "The gradients are those of the magnetic state, whose order, uneven filling of the orbitals or slight distortion can give a site a gradient or an asymmetry that the structure's symmetry forbids.", "The remaining notes are on the crystal's structure and ground state.", "r²SCAN puts the magnetic metals Cr, Fe and Co too low in energy beside many of their compounds, so one that has been made can seem unstable, most of all where that element is among its competing phases.", "r²SCAN can give a metal moments that are too large, or that the real one lacks, and can choose the wrong order."], "structure": {"cell": {"a": 11.621, "b": 4.671, "c": 11.555, "beta": 118.76}, "sites": [["La", "4i", -0.0226, 0, 0.158], ["La", "4i", 0.1946, 0, 0.6101], ["Co", "4i", 0.2626, 0, 0.1763], ["Sn", "4i", 0.349, 0, 0.9333], ["Sn", "4i", 0.4937, 0, 0.6239]], "relaxed_in": "r²SCAN", "starting_structure": "a calculated one from the Alexandria database"}, "values": {"sites": {"Sn1": {"isomer_shift_mm_per_s": 1.88, "quadrupole_splitting_mm_per_s": -1.65, "Vzz_1e21_V_per_m2": 19.6, "asymmetry": 0.34, "Vzz_axis": "at 73° to its shortest bond (to Co)", "contact_hyperfine_field_T": null}, "Sn2": {"isomer_shift_mm_per_s": 1.87, "quadrupole_splitting_mm_per_s": -1.46, "Vzz_1e21_V_per_m2": 17.6, "asymmetry": 0.05, "Vzz_axis": "along c (towards a neighbouring Sn)", "contact_hyperfine_field_T": null}}, "mean_isomer_shift_mm_per_s": 1.88}, "ground_state": {"method": "r²SCAN", "program": "dft", "energy_above_hull_meV_per_atom": 123, "magnetic_order": "antiferromagnetic"}, "notes_on_the_results": {"notes": ["At Sn1 the calculation gives a contact hyperfine field of size 5.8 T.", "At Sn2 the calculation gives a contact hyperfine field of size 2.2 T.", "By Löwdin's projections, Sn1's valence shell holds 1.41 s and 3.08 p electrons, of which the p orbital along the axis of Vzz holds 0.87 electrons, and the two across it 1.10 each on average; Sn2's valence shell holds 1.38 s and 3.11 p electrons, of which the p orbital along the axis of Vzz holds 0.87 electrons, and the two across it 1.12 each on average. These counts move charge from anions to cations, so they compare only between sites with like neighbours, and to about 0.03 electron. In our tests such counts followed large changes of a gradient, but not always those of about 10%. In a few test crystals an s electron was worth about +3.6 mm/s of shift, and a p electron −0.4."]}, "run_times": {"this_property": ["r²SCAN single point with electric field gradients, 2 runs (20 atoms, spin-polarised): 5.7 min (192 k-points) and 6.5 min (405 k-points) on 16 vCPUs (Intel Xeon).", "r²SCAN single point (20 atoms, 242 k-points, spin-polarised): 6.1 min on 16 vCPUs (Intel Xeon).", "Together these used 4.9 vCPU-hours."]}}